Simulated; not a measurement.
{"formula": "ZnBeSe2", "space_group": "P-4m2", "property": "lattice thermal conductivity", "of": {"temperature_K": 600}, "method": {"name": "the phonons' Boltzmann equation with three-phonon, four-phonon and isotope scattering, and wave-like tunnelling between branches, on forces from r²SCAN", "program": "The DFT code, phono3py 4.13 and FourPhonon 1.3, with our own scripts for the force constants", "known_error": "In our test of r²SCAN near 300 K on 44 crystals that are bonded in three dimensions, it lay typically 13% above single crystals' measured values and 50% above polycrystals', and one in ten was off by a factor of 2."}, "notes": ["Zn and Be are ordered here on sites with like surroundings, over which a real sample may mix them at random. The conductivity is the ordered model's. Scattering by disorder is left out, so the disordered alloy's may be several times lower, above all where it mixes unlike masses.", "The conductivity is a mean over directions, for the perfect lattice as it is at 0 K, whether or not that survives to this temperature.", "The force constants were fitted to the forces in 128 randomly displaced supercells, with Born charges found by perturbation theory with r²SCAN.", "The strongest bonds set the cubic forces' share, which says little of a loosely held atom.", "The carriers' medians are weighted by the heat that each mode carries, and that of the free path needn't be the product of the other two. These medians follow whichever modes still carry the heat, so more scattering can raise them.", "Branches are counted from the lowest at each wavevector.", "The phonons' mesh has 3,757 wavevectors, and a listed mode's share of the heat is that of all its equivalent wavevectors together. The modes nearest Γ also stand for the longer waves that the mesh misses, so their shares, and those of the lowest frequencies, depend on the mesh. The four-phonon rates are sampled at random, so the lifetime and share of a mode that is scattered mostly that way can be far off.", "Tunnelling between branches is in the conductivity, and is left out of the shares of the heat and of the medians.", "The grains' walls are taken to scatter every phonon. The values by axis within one grain have the bulk crystal's tunnelling.", "Wavevectors q are in the reciprocal axes of the conventional cell.", "The remaining notes are on the crystal's structure and ground state.", "The gap in r²SCAN is typically 20 to 30% too narrow, by our tests."], "values": {"conductivity_W_per_m_K": 10, "conductivity_by_axis_W_per_m_K": {"a": 11, "b": 11, "c": 8.1}, "isotopically_pure_conductivity_W_per_m_K": 10, "conductivity_in_100_nm_grains_W_per_m_K": 6.2, "conductivity_by_axis_within_one_100_nm_grain_W_per_m_K": {"a": 7.0, "b": 7.0, "c": 4.6}, "frequency_below_which_heat_is_carried_in_100_nm_grains_cm-1": {"50%": 78, "90%": 156}, "percent_of_heat_by_the_lowest_three_branches_in_100_nm_grains": 72, "lattice_thermal_diffusivity_mm2_per_s": 5.0, "isochoric_heat_capacity_MJ_per_m3_K": 2.01, "heat_carriers": {"median_free_path_nm": 44, "median_speed_km_per_s": 2.4, "median_lifetime_ps": 17, "percent_of_heat_capacity_that_carries_half_the_heat": 2.1}, "frequency_below_which_heat_is_carried_cm-1": {"50%": 62, "90%": 136}, "percent_of_heat_by_frequency_cm-1": {"0 to 20": 10, "20 to 40": 18, "40 to 60": 21, "60 to 80": 18, "80 to 100": 14, "100 to 120": 6, "120 to 140": 5, "140 to 160": 3, "160 to 180": 3, "over 180": 3}, "percent_of_heat_by_branch": {"1": 33, "2": 26, "3": 22, "4": 8, "5": 7, "6": 2, "7 to 12": 2}, "modes_that_carry_the_most_heat": [{"branch": 1, "at": "q = (1/17, 0, 0)", "equivalent_wavevectors": 4, "frequency_cm-1": 12, "speed_km_per_s": 2.3, "lifetime_ps": 540, "percent_of_heat": 3.2}, {"branch": 1, "at": "q = (1/17, 0, 1/13)", "equivalent_wavevectors": 8, "frequency_cm-1": 18, "speed_km_per_s": 2.5, "lifetime_ps": 190, "percent_of_heat": 2.2}, {"branch": 3, "at": "q = (1/17, 0, 0)", "equivalent_wavevectors": 4, "frequency_cm-1": 27, "speed_km_per_s": 5.1, "lifetime_ps": 77, "percent_of_heat": 2.2}, {"branch": 1, "at": "q = (1/17, 1/17, 1/13)", "equivalent_wavevectors": 8, "frequency_cm-1": 21, "speed_km_per_s": 2.6, "lifetime_ps": 170, "percent_of_heat": 1.9}, {"branch": 3, "at": "q = (0, 0, 1/13)", "equivalent_wavevectors": 2, "frequency_cm-1": 23, "speed_km_per_s": 4.8, "lifetime_ps": 160, "percent_of_heat": 1.7}, {"branch": 2, "at": "q = (1/17, 0, 1/13)", "equivalent_wavevectors": 8, "frequency_cm-1": 19, "speed_km_per_s": 2.8, "lifetime_ps": 110, "percent_of_heat": 1.6}, {"branch": 3, "at": "q = (1/17, 0, 1/13)", "equivalent_wavevectors": 8, "frequency_cm-1": 38, "speed_km_per_s": 5.3, "lifetime_ps": 26, "percent_of_heat": 1.4}, {"branch": 3, "at": "q = (1/17, 1/17, 1/13)", "equivalent_wavevectors": 8, "frequency_cm-1": 44, "speed_km_per_s": 4.9, "lifetime_ps": 33, "percent_of_heat": 1.3}], "heat_capacity_weighted_anharmonic_linewidth_percent_of_frequency": 1.6, "cubic_forces_at_classical_thermal_displacements_percent_of_harmonic": 25, "four_phonon_percent_of_heat_carrying_phonons_scattering": 17, "tunnelling_percent_of_conductivity": 1}, "structure": {"cell": {"a": 3.812, "c": 5.469}, "sites": [["Zn", "1a", 0, 0, 0], ["Be", "1c", 0.5, 0.5, 0.5], ["Se", "2g", 0, 0.5, 0.275]], "relaxed_in": "r²SCAN", "starting_structure": "a calculated one from the Open Quantum Materials Database"}, "ground_state": {"method": "r²SCAN", "program": "dft", "energy_above_hull_meV_per_atom": 27, "magnetic_order": "none"}, "notes_on_the_results": {"notes": ["The conductivity would be 23% higher without four-phonon scattering, and 3% lower in the relaxation-time approximation.", "Our own correction for the longest sound waves, which phono3py's mesh samples poorly, gives 8% of the conductivity.", "By the fitted force constants, the lowest optical mode at Γ is 104 cm⁻¹, moving the atoms mostly perpendicular to c, with 64% of its kinetic energy on Se and 30% on Zn; and the lowest mode of the waves that double the cell, at R, is 65 cm⁻¹, moving the atoms mostly perpendicular to c, with 55% of its kinetic energy on Zn and 45% on Se.", "A separate calculation of its harmonic spectrum, by frozen waves, found no imaginary mode at its own wavevectors."]}, "run_times": {"this_property": ["Drawing of randomly displaced supercells: 2 s on 4 vCPUs (Intel Xeon).", "r²SCAN single point, 124 runs: from 10 s (16 atoms, 18 k-points) to 36 s (32 atoms, 12 k-points) on 4 vCPUs (AMD EPYC), summing to 41 min.", "r²SCAN single point, 8 runs: from 11 s (28 atoms, 20 k-points) to 22 s (32 atoms, 3×3×3 k-mesh) on 16 vCPUs (AMD EPYC), summing to 2.0 min.", "r²SCAN DFPT permittivity and Born charges with their ground state (4 atoms, 108 k-points, further k-points of its own for the field's response): 25 s on 4 vCPUs (AMD EPYC).", "phono3py and FourPhonon, phonon Boltzmann transport with three-phonon scattering and randomly sampled four-phonon processes, after a fit of force constants to given forces (4 atoms, 3,757 three-phonon q-points): 2.0 min on 16 vCPUs (AMD EPYC).", "Together these used 3.9 vCPU-hours."]}}